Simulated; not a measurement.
{"what": "The least recoil energy that knocks Br off a surface, as in sputtering and in the ion step of plasma atomic layer etching", "surface": "hydroxylated monoclinic HfO₂(001), with 7.6 bridging OH per nm², then modified (OH replaced by Br: 1 in the cell, or 0.9 per nm²)", "kick": "It's given to the Br atom, along the outward normal.", "series": "Other records change the material, its ending, the modifier, its coverage, the kicked atoms or the angle.", "method": "Born–Oppenheimer molecular dynamics in plane-wave PAW DFT, with r²SCAN in VASP, a cutoff of 400 eV and no dipole correction. It has Γ alone, Gaussian smearing of 0.08 eV, whose free energy it follows, and the PAW files Br, H, Hf_pv and O.", "search": "The kicked atoms are given one common velocity, and the rest start still, at 0 K. Velocity Verlet moves them on VASP's forces, with no thermostat and a time step that keeps each move under about 0.1 Å. As bonds stretch, the electrons are solved again from spin-polarised starts, and a lower state is taken. A trial near the threshold then goes back to about where that state became the lower. The energy that it still gains is added to the outward motion of the kicked atoms and their ligands. A trial ends once the leading atom has turned back, or has come clear, with whatever it carries, by 2.5 Å more than the covalent radii's sum and at least 4 Å, or by 0.8 Å less once it's over the whole slab and pulled by under 0.2 eV/Å. One that does neither in 1.6 ps or 700 steps, or that nears the slab's next image, counts as not leaving. One that is clear counts as leaving if it has energy to spare. That is its kinetic energy along the normal, less the binding that remains and the numerical drift of the total energy, of which a hot molecule, or one with atoms that weren't kicked, is charged only its rise's share. The binding comes from the slab and the fragment calculated apart, each neutral and as it stands. Kicks are tried until one that takes it off and one that doesn't lie within 6%. That assumes that a stronger kick never does less, which can fail where the atom runs into others or can take them with it. Where that seemed likely, a weaker kick was tried too.", "limits": "This is one site and one direction, and counts only the first flight. What leaves is taken to be neutral, and the electrons stay in their lowest state that was found. Their total spin is free to change, which a real flight may be too quick for, and would then cost more. There are no vibrations, which would spread the threshold, and no spin–orbit coupling, which would lower it for a heavy open-shell atom. It isn't the ion energy at which sputtering begins, since an ion passes on only part of its energy, and that has to be turned outwards.", "check_against_measurements": "Three thresholds in r²SCAN were checked against electron-beam damage. A threshold's largest part is the energy to free an atom, which was checked by 24 elements' cohesive energies, without zero-point or spin–orbit terms. In r²SCAN those are a mean of 0.36 eV (6%) off, and the differences between elements 0.51 eV (25%), of which 94% have the right sign. The three thresholds meet the marks that were set beforehand, and those differences miss theirs, of 20%. Neither check has a surface of this sort, so it's unchecked.", "slab": "Hf₃₂BrH₁₅O₇₁, over 106 Å². The slab was cut from the bulk crystal, with 4 trilayers, of which the lowest is held. Water was split on it, at places that were sought with the learned potential PET-MAD and ranked in r²SCAN+rVV10. Its back has the same ending, which is held too. The modified layer is the lowest, in r²SCAN+rVV10 in our DFT code, of those that learned potentials proposed after 5,080 trial structures. A plasma leaves a layer that is less ordered, and often thicker. Its lattice is r²SCAN+rVV10's, from our DFT code. Its free atoms were relaxed in r²SCAN in VASP, to a largest force of 0.03 eV/Å.", "threshold_in_r²SCAN": {"eV": 5.68, "between_eV": [5.465, 5.766], "found": "where the spare energy vanishes, by interpolation", "the_Br_leaves_just_above_it_as": "Br", "ratio_to_the_frozen_removal_energy": 1.09}, "doubts": ["Some of these results are doubtful; see the notes after them."], "the_kicked_atoms": {"about": "In r²SCAN, before the kick. Bonds are judged by distance, up to 1.25 times the covalent radii's sum, but none is counted between a compound's cations, and only one for an H on a non-metal. Bader's charges scatter by about 0.1 e between like atoms.", "kicked_mass_Da": 79.9, "depth_of_the_Br_under_the_highest_atom_Å": 0.0, "bonds_to_the_rest_Å": {"Br–Hf": [2.81]}, "Bader_charges_e": {"the_kicked_Br": -0.71, "mean_of_the_atoms_that_hold_it": {"Hf": 2.63}}, "the_slab's_gap_on_these_k_points_eV": 4.52}, "frozen_removal_energy": {"about": "The energy to take the kicked atoms far away with every atom frozen, theirs and the slab's, as single points on the r²SCAN structure. The slab and the free atoms are each neutral, and each the lowest that a few starting spins led to. The other methods start from r²SCAN's electronic states, and only rVV10 has long-range dispersion. Nothing relaxes, so it's more than a desorption energy.", "eV": {"r²SCAN": 5.2, "r²SCAN+rVV10": 5.34, "PBEsol": 5.22, "RPBE": 4.61, "HSE06": 5.05}, "the_methods": "agree that it costs energy", "spread_eV": 0.73, "spread_%_of_r²SCAN's": 14.1, "moments_in_r²SCAN_μB": {"free Br": 1, "the slab that is left": 1.0}}, "trials_in_r²SCAN": [{"kick_eV": 5.465, "outcome": "Br comes clear, but would fall back", "after_fs": 91, "steps_calculated": 61, "highest_rise_Å": 2.79, "kinetic_energy_along_the_normal_eV": 2.63, "binding_that_remains_eV": 2.79, "spare_eV": -0.22, "drift_of_the_total_energy_%_of_the_kick": 1.0}, {"kick_eV": 5.766, "outcome": "Br leaves", "after_fs": 88, "steps_calculated": 59, "highest_rise_Å": 2.8, "kinetic_energy_along_the_normal_eV": 2.92, "binding_that_remains_eV": 2.78, "spare_eV": 0.09, "drift_of_the_total_energy_%_of_the_kick": 0.9}, {"kick_eV": 6.083, "outcome": "Br leaves", "after_fs": 85, "steps_calculated": 57, "highest_rise_Å": 2.81, "kinetic_energy_along_the_normal_eV": 3.23, "binding_that_remains_eV": 2.77, "spare_eV": 0.41, "drift_of_the_total_energy_%_of_the_kick": 0.9}, {"kick_eV": 7.584, "outcome": "Br leaves", "after_fs": 73, "steps_calculated": 49, "highest_rise_Å": 2.8, "kinetic_energy_along_the_normal_eV": 4.73, "binding_that_remains_eV": 2.77, "spare_eV": 1.9, "drift_of_the_total_energy_%_of_the_kick": 0.8}], "the_slowest_flight_that_left": {"about": "In r²SCAN, after the kick of 5.766 eV. The rise, the kinetic energy and the pull are along the normal, for the centre of mass of the kicked atoms with any ligands that hung on them, less any that have broken away. Their moment is that within the PAW spheres, which hold only part of it.", "columns": ["fs", "rise_Å", "kinetic_energy_eV", "the_cell's_potential_energy_eV", "pull_back_eV_per_Å", "moment_μB"], "rows": [[14.8, 0.54, 5.33, 0.42, 1.24, 0.0], [28.3, 1.01, 4.71, 1.0, 1.29, 0.0], [43.3, 1.5, 4.12, 1.6, 1.13, 0.0], [59.8, 2.01, 3.59, 2.13, 0.95, 0.0], [77.8, 2.52, 3.13, 2.58, 0.8, 0.0]], "hardest_pull_eV_per_Å": 1.34, "at_a_rise_of_Å": 0.76, "as_Br_comes_clear": {"angle_from_the_normal_deg": 3, "kinetic_energy_of_its_sideways_motion_eV": 0.01, "kinetic_energy_of_the_slab_eV": 0.09, "largest_move_of_an_atom_of_the_slab_Å": 0.43}}, "least_energy_of_a_particle_that_could_give_the_kick": {"about": "By the kinematics of one elastic head-on collision, from the r²SCAN threshold. They hold only for one direct hit from behind the atom, as by an electron that has crossed a thin foil, and aren't thresholds for a plasma's ions.", "an_ion_eV": {"He": 31.3, "Ne": 8.82, "Ar": 6.39, "Kr": 5.68, "Xe": 6.04}, "an_electron_keV": 176.0}, "tests_of_the_method": {"The frozen removal energy in r²SCAN on a shifted 2×2 mesh": {"eV": 5.24, "difference_eV": 0.04, "difference_%": 0.7}}, "structure": {"about": "In Å, with atoms counted from 0.", "cell": [[10.179, 0.0, 0.0], [0.0, 10.368, 0.0], [0.0, 0.0, 26.3]], "symbols": ["H", "H", "H", "H", "O", "O", "O", "O", "H", "H", "H", "H", "O", "O", "O", "O", "O", "O", "O", "O", "Hf", "Hf", "Hf", "Hf", "Hf", "Hf", "Hf", "Hf", "O", "O", "O", "O", "O", "O", "O", "O", "O", "O", "O", "O", "O", "O", "O", "O", "Hf", "Hf", "Hf", "Hf", "Hf", "Hf", "Hf", "Hf", "O", "O", "O", "O", "O", "O", "O", "O", "O", "O", "O", "O", "O", "O", "O", "O", "Hf", "Hf", "Hf", "Hf", "Hf", "Hf", "Hf", "Hf", "O", "O", "O", "O", "O", "O", "O", "O", "O", "O", "O", "O", "O", "O", "O", "O", "Hf", "Hf", "Hf", "Hf", "Hf", "Hf", "Hf", "Hf", "O", "O", "O", "O", "O", "O", "O", "O", "H", "O", "O", "O", "H", "Br", "H", "H", "H", "H", "H"], "positions": [[8.379, 7.145, 2.0], [3.289, 7.146, 2.0], [3.292, 1.962, 2.0], [8.381, 1.962, 2.001], [8.919, 6.507, 2.472], [3.829, 6.508, 2.472], [8.92, 1.324, 2.473], [3.831, 1.323, 2.473], [0.564, 5.377, 2.64], [0.565, 0.193, 2.641], [5.654, 0.192, 2.641], [5.653, 5.374, 2.643], [9.429, 9.07, 2.774], [4.34, 9.07, 2.774], [9.429, 3.885, 2.775], [4.339, 3.886, 2.775], [1.187, 5.975, 3.099], [6.277, 0.791, 3.099], [1.188, 0.791, 3.1], [6.276, 5.973, 3.1], [2.993, 4.966, 3.691], [8.083, 4.966, 3.691], [2.994, 10.15, 3.691], [8.083, 10.15, 3.691], [10.158, 7.59, 3.924], [5.069, 7.59, 3.924], [10.158, 2.406, 3.924], [5.069, 2.406, 3.925], [1.733, 8.621, 4.218], [6.823, 8.621, 4.218], [6.823, 3.437, 4.218], [1.733, 3.438, 4.218], [3.592, 6.409, 5.028], [8.681, 6.409, 5.028], [3.591, 1.225, 5.029], [8.681, 1.225, 5.029], [4.025, 9.067, 5.315], [9.114, 3.884, 5.322], [4.027, 3.891, 5.309], [9.12, 9.075, 5.311], [0.822, 6.817, 5.813], [5.904, 6.831, 5.823], [5.906, 1.644, 5.824], [0.82, 1.64, 5.814], [7.55, 7.956, 6.185], [2.454, 7.959, 6.202], [7.545, 2.771, 6.202], [2.451, 2.781, 6.187], [4.705, 5.406, 6.646], [9.797, 5.402, 6.648], [4.713, 0.209, 6.643], [9.797, 0.229, 6.654], [6.401, 4.276, 6.926], [1.3, 9.446, 6.944], [6.394, 9.44, 6.931], [1.281, 4.237, 6.963], [8.236, 6.523, 7.576], [3.141, 6.517, 7.59], [8.228, 1.341, 7.6], [3.132, 1.332, 7.584], [3.626, 9.03, 7.9], [8.717, 9.048, 7.876], [8.702, 3.859, 7.93], [3.6, 3.847, 7.866], [0.408, 6.133, 8.466], [5.452, 0.888, 8.492], [5.462, 6.086, 8.509], [0.391, 0.947, 8.501], [2.077, 10.151, 8.828], [2.072, 4.982, 8.821], [7.132, 10.115, 8.822], [7.137, 4.951, 8.812], [9.404, 7.591, 9.212], [4.302, 7.575, 9.288], [9.358, 2.368, 9.295], [4.214, 2.345, 9.216], [0.905, 8.705, 9.597], [6.0, 8.641, 9.605], [5.923, 3.475, 9.525], [0.785, 3.615, 9.684], [2.787, 6.444, 10.185], [7.867, 6.446, 10.117], [2.713, 1.247, 10.184], [7.805, 1.202, 10.186], [8.315, 9.064, 10.456], [3.219, 9.134, 10.498], [8.194, 3.901, 10.573], [3.158, 3.928, 10.426], [10.221, 6.868, 11.108], [5.094, 6.844, 11.234], [10.099, 1.7, 11.174], [5.0, 1.648, 11.093], [6.826, 7.88, 11.521], [1.657, 8.06, 11.511], [6.576, 2.81, 11.403], [1.49, 2.952, 11.581], [8.932, 0.133, 11.772], [3.767, 0.248, 11.869], [3.919, 5.262, 11.772], [9.004, 5.444, 11.707], [5.604, 4.264, 12.219], [0.407, 9.498, 12.203], [5.576, 9.472, 12.145], [0.284, 4.286, 12.41], [7.763, 6.534, 12.719], [2.382, 6.399, 12.748], [2.101, 1.252, 12.711], [7.726, 1.641, 12.775], [5.93, 9.785, 12.997], [7.89, 9.188, 13.057], [2.927, 9.005, 12.951], [2.946, 3.793, 12.96], [2.814, 8.967, 13.906], [4.81, 1.18, 14.312], [1.427, 0.526, 12.715], [1.746, 5.739, 13.083], [3.43, 3.189, 13.55], [7.252, 1.432, 13.6], [8.384, 8.561, 13.599]], "held_atoms": [0, 1, 2, 3, 4, 5, 6, 7, 8, 9, 10, 11, 12, 13, 14, 15, 16, 17, 18, 19, 20, 21, 22, 23, 24, 25, 26, 27, 28, 29, 30, 31, 32, 33, 34, 35], "kicked_atoms": [113], "direction_of_the_kick": [0, 0, 1], "moves_of_over_0.2_Å_by_the_end_of_the_trial_at_5.766_eV": {"H 112": [0.17, -0.16, 0.01], "Br 113": [0.01, -0.06, 2.8], "H 114": [0.18, 0.11, 0.37], "H 116": [-0.27, 0.22, 0.25], "H 117": [0.23, 0.16, 0.16]}}, "notes_on_the_results": {"doubts": ["At 5.766 eV, Br came clear with no moment, though it has an odd number of electrons when neutral. So it's probably an ion there, and the binding that remains, 2.78 eV (48% of the kick), includes the cost of making it neutral. As an ion, it may leave after a weaker kick."]}, "run_times": ["r²SCAN relaxation in VASP (119 atoms): 597 s on 32 vCPUs (AMD EPYC).", "single point in VASP (r²SCAN), 8 runs (118 to 119 atoms): 101 to 874 s each on 32 vCPUs (AMD EPYC, Intel Xeon).", "single points of a free atom or molecule in VASP, in several spin states (r²SCAN) (1 atoms): 54 s on 16 vCPUs (AMD EPYC).", "a leg of a r²SCAN trajectory in VASP, 4 runs (119 atoms): 1,988 to 2,488 s each on 32 vCPUs (AMD EPYC, Intel Xeon).", "single points in VASP (r²SCAN, r²SCAN+rVV10, PBEsol, RPBE), 2 runs (118 to 119 atoms): 210 to 417 s each on 32 vCPUs (AMD EPYC).", "single points of a free atom or molecule in VASP, in several spin states (r²SCAN, r²SCAN+rVV10, PBEsol, RPBE) (1 atoms): 83 s on 16 vCPUs (AMD EPYC).", "r²SCAN single point in VASP, with Bader's charges by critic2 (119 atoms): 154 s on 32 vCPUs (AMD EPYC).", "single points in VASP (r²SCAN, HSE06), 2 runs (118 to 119 atoms): 770 to 1,246 s each on 32 vCPUs (AMD EPYC, Intel Xeon).", "single points of a free atom or molecule in VASP, in several spin states (r²SCAN, HSE06) (1 atoms): 62 s on 16 vCPUs (Intel Xeon)."]}